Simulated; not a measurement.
{"formula": "Na3Sc3USe8", "space_group": "R-3m", "property": "refractive index and optical absorption", "method": {"name": "r²SCAN+rVV10 by independent particles, moved to HSE06's gap, without excitons, local fields, phonons or spin–orbit coupling", "program": "dft", "known_error": "We have no test on magnets, and in our tests on 54 other crystals with direct gaps over 1.2 eV, it missed the refractive index measured below the gap by 3% on average."}, "notes": ["Spin–orbit coupling, which is left out, splits a partly filled f shell, and may change the gap and this spectrum markedly.", "The onsets share the error of HSE06's gap. We have no test on such magnets, and in our tests on four magnetic dioxides of actinides HSE06 missed the measured gap by 0.3 eV on average.", "The remaining notes are on the crystal's structure and ground state.", "A partly filled 5f shell has several states in r²SCAN, and a calculation can end in one that is up to 0.1 eV per atom above the lowest, with another gap and another ranking of the magnetic orders.", "The ground state's moments on uranium are the spins alone, without the orbital moments that spin–orbit coupling brings. The real moments on uranium, and their order, may be quite different, or they may vanish.", "r²SCAN puts the filled 5f levels of uranium too high and the empty ones too low, so the real gap may be much wider than r²SCAN's.", "r²SCAN+rVV10 can choose the wrong magnetic order, or give one to a crystal that really has none."], "caution": "Some of these results are doubtful; see the notes after them.", "values": {"refractive_index_at_long_wavelengths": 2.44, "electronic_permittivity": 5.94, "refractive_index_at_589_nm": 2.71, "refractive_index_at_589_nm_by_polarisation": {"across c": 2.85, "along c": 2.39}, "birefringence_at_long_wavelengths": 0.256, "birefringence_at_589_nm": 0.563, "abbe_number": null, "onset_of_direct_absorption_at_1_per_μm_eV": 2.15, "onset_above_band_gap_eV": 0.03, "onset_of_direct_absorption_at_10_per_μm_eV": 3.72, "direct_absorption_at_589_nm_per_μm": 0, "efficiency_of_an_ideal_solar_cell_0.5_μm_thick_by_direct_absorption_percent": 17.8}, "structure": {"cell": {"a": 7.904, "c": 20.475}, "sites": [["Na", "9d", 0.5, 0, 0.5], ["Sc", "9e", 0.5, 0, 0], ["U", "3a", 0, 0, 0], ["Se", "6c", 0, 0, 0.2596], ["Se", "18h", 0.1601, 0.8399, 0.5914]], "relaxed_in": "r²SCAN+rVV10", "starting_structure": "a calculated one from the Alexandria database"}, "ground_state": {"method": "r²SCAN+rVV10", "program": "dft", "energy_above_hull_meV_per_atom": 22, "magnetic_order": "antiferromagnetic"}, "notes_on_the_results": {"notes": ["Every transition is moved up by 1.24 eV, which makes the least direct gap 2.12 eV, as in HSE06. That is also its band gap.", "The transition across r²SCAN+rVV10's least direct gap is forbidden or nearly so: its Kane energy 2|p|²/m is under 0.01 eV. The first transition at that point whose mean Kane energy is 1 eV or more lies 2.48 eV higher.", "Some polarisation reaches 1 per μm at 2.14 eV, and at 2.42 eV all of them do, a spread of 0.28 eV. By axis, it is first reached at 2.15 eV across c and 2.42 eV along c. In between, the strongest absorption falls back to 0.67 per μm, at 2.30 eV.", "Up to 9 eV, the mean ε₂, smoothed by 0.1 eV, has peaks of 9.8 at 4.2 eV and 8.2 at 6.1 eV.", "The mean index rises by 0.1099 from 656 to 486 nm, for an Abbe number of 15.6, which doesn't count, since the crystal absorbs at or near those wavelengths.", "Sunlight (AM1.5G) offers 12.1 mA/cm² above the band gap of 2.12 eV, of which a film 500 nm thick on a mirror, with no reflection at its front, absorbs 10.6. With only the radiative loss of a perfect absorber with that gap, a film's efficiency would be 17.8%. That is as uncertain as the absorption near the edge.", "The shift exceeds the gap that it corrects, so the strength of the absorption near the edge is uncertain. Where that absorption is strong, the index is uncertain too, even at long wavelengths. In a magnet one shift for all transitions is crude, and those within an ion's own shell, which colour many such crystals, are missing. Its magnetic order, with its orbitals, has less symmetry than the given structure, and so adds to any difference between polarisations. Domains, or warmth, would average that part out. With uranium, spin–orbit coupling could lower the edge by anything from almost nothing to about 1.2 eV, and no value from this spectrum is corrected for that. If p, d or f levels of uranium form a band edge, spin–orbit coupling mixes them, which can brighten a weak or forbidden transition, though not one that parity forbids, and can shrink the spread between polarisations. r²SCAN+rVV10 misplaces the f levels of uranium, so the transitions from or to them are unreliable.", "The order of its spins splits polarisations that the given structure makes alike, so the spread of the onsets is unsure, and the birefringence may owe something to that order.", "The remaining notes are on the crystal's structure and ground state.", "A distortion to a lower symmetry strains the crystal by up to 0.3%, which is averaged out in the structure that is given."]}, "run_times": {"this_property": ["HSE06 single point with band energies, 2 runs (30 atoms, 12 k-points, bands at 6 k-points, spin-polarised): 59 to 75 min each on 32 vCPUs (Intel Xeon).", "PBEsol+U single point, 2 runs (30 atoms, 4 k-points, spin-polarised): 55 s to 22 min each on 4 vCPUs (Intel Xeon).", "PBEsol+U search for the lowest filling of the orbitals (30 atoms, 4 k-points, spin-polarised, light settings): 5.4 min on 16 vCPUs (Intel Xeon).", "r²SCAN+rVV10 single point with independent-particle optics, with its SCF unconverged, 4 runs (30 atoms, 60 k-points, spin-polarised): from 13 min to 20 min (both of those: 189 empty bands) on 16 vCPUs (Intel Xeon), summing to 68 min.", "r²SCAN+rVV10 single point with independent-particle optics, 2 runs (30 atoms, 60 k-points, spin-polarised): 28 min (1 k-point for the optics, 99 empty bands) and 2.5 h (189 empty bands, k·p interpolation between the k-points) on 32 vCPUs (Intel Xeon).", "Together these used 187 vCPU-hours."]}}